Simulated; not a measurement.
{"formula": "LaFeRhSi2", "space_group": "I-4m2", "property": "Bader charges", "method": {"name": "r²SCAN, with Bader's analysis of the density", "program": "our DFT code", "known_error": "In our tests on over 100 crystals, our DFT code's and VASP's mean charges of an element differed by 0.01 e in the median, and by about 0.3 e at most, in perchlorates, where our DFT code's match a calculation with all the electrons."}, "notes": ["A Bader charge is not an oxidation state: in a salt it's usually smaller, and in an alloy it also counts how the atoms share the space.", "Our own script averages the atoms' charges, and gives any maximum of the density on a bond between two like atoms of a non-metal or metalloid to those atoms.", "Electrons between the atoms, as in an electride, count as an atom's unless the density has a maximum there.", "The remaining notes are on the crystal's structure and ground state.", "r²SCAN puts the magnetic metals Cr, Fe and Co too low in energy beside many of their compounds, so one that has been made can seem unstable, most of all where that element is among its competing phases.", "r²SCAN can give a metal moments that are too large, or that the real one lacks, and can choose the wrong order."], "values": {"mean_charges_e": {"La": 1.54, "Fe": -0.05, "Rh": -1.19, "Si": -0.15}, "mean_basin_volumes_Å3": {"La": 20.3, "Fe": 13.6, "Rh": 19.7, "Si": 16.3}}, "structure": {"cell": {"a": 4.121, "c": 10.161}, "sites": [["La", "2a", 0, 0, 0], ["Fe", "2c", 0, 0.5, 0.25], ["Rh", "2d", 0, 0.5, 0.75], ["Si", "4e", 0, 0, 0.3664]], "relaxed_in": "r²SCAN", "starting_structure": "a calculated one from the Materials Project"}, "ground_state": {"method": "r²SCAN", "program": "our DFT code", "energy_above_hull_meV_per_atom": 42, "magnetic_order": "antiferromagnetic"}, "run_times": {"this_property": ["Our DFT code, r²SCAN single point with Bader charges (10 atoms, 480 k-points, spin-polarised): 63 s on 16 vCPUs (AMD EPYC)."]}}